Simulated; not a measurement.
{"formula": "NbVO5", "space_group": "Pnma", "property": "core-level binding energy in X-ray photoemission", "of": {"line": "Nb 3d5/2"}, "method": {"name": "HSE06 without the valence electrons' spin–orbit coupling, with a core electron taken out of one atom in a supercell of 56 atoms, and the valence electrons relaxed (ΔSCF)", "program": "dft", "known_error": "In our tests without moments, this calculation in HSE06 put 15 measured lines of elements past Ti too low by 0.4 to 2.8 eV, so only differences between one element's crystals should be set against measurements."}, "notes": ["The hole leaves the supercell charged. The DFT code adds 0.42 eV for its periodic images, with the electrons' permittivity of 4.7 to 4.9 that it gives in r²SCAN.", "Counted from the valence band's top, an energy tells as much of that top as of the atom's charge, and a spectrum that is counted from the Fermi level would lie higher.", "The energies are the calculation's own, with no measured line to set their scale. In the supercell, the DFT code's search for a lower state of the electrons was off. Satellites, vibrations and surfaces are left out.", "The remaining notes are on the crystal's structure and ground state.", "In our tests on thirteen oxides of pentavalent V, the gap in r²SCAN was from 13% narrower than the measured one to 30% wider, and more often wider."], "values": {"binding_energy_from_the_valence_band_top_eV": 203.32, "counted_from": "the valence band's top"}, "structure": {"cell": {"a": 11.901, "b": 5.557, "c": 6.983}, "sites": [["Nb", "4c", 0.0588, 0.25, 0.1564], ["V", "4c", 0.346, 0.25, 0.9704], ["O", "4a", 0, 0, 0], ["O", "4c", 0.2045, 0.25, 0.0285], ["O", "4c", 0.4235, 0.25, 0.1773], ["O", "8d", 0.1237, 0.5012, 0.3425]], "relaxed_in": "r²SCAN", "starting_structure": "a calculated one from the Materials Cloud three-dimensional crystals database, as copied in the data set Massive Atomic Diversity"}, "ground_state": {"method": "r²SCAN", "program": "dft", "energy_above_hull_meV_per_atom": 0, "magnetic_order": "none"}, "notes_on_the_results": {"notes": ["The same calculation in plain r²SCAN gives 205.01 eV. Part of that difference is the core's own, and alike in all of the element's crystals."]}, "run_times": {"this_property": ["HSE06 single point (28 atoms, 8 k-points): 21 s on 16 vCPUs (AMD EPYC).", "r²SCAN DFPT permittivity and Born charges with their ground state (28 atoms, 48 k-points, further k-points of its own for the field's response): 26 s on 16 vCPUs (AMD EPYC).", "pydefect, image-charge correction: 1 s on 4 vCPUs (AMD EPYC).", "HSE06 ΔSCF core-level binding energy from a ground state and a spin-polarised core-hole run (56 atoms, 4 k-points): 16 min on 16 vCPUs (AMD EPYC).", "r²SCAN single point (28 atoms, 8 k-points): 9 s on 4 vCPUs (AMD EPYC).", "r²SCAN ΔSCF core-level binding energy from a ground state and a spin-polarised core-hole run (56 atoms, 4 k-points): 35 s on 16 vCPUs (AMD EPYC).", "Together these used 4.7 vCPU-hours."]}}